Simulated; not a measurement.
{"formula": "HfMo2O8", "space_group": "C2/c", "property": "refractive index and optical absorption", "method": {"name": "r²SCAN by independent particles, moved to HSE06's gap, without excitons, local fields, phonons or spin–orbit coupling", "program": "dft", "known_error": "In our tests on 54 crystals with direct gaps over 1.2 eV, it missed the refractive index measured below the gap by 3% on average, while Abbe numbers were about a quarter too high, and absorption near the edge was often only half the measured."}, "notes": ["The onsets share the error of HSE06's gap. In our tests on 35 oxides of early transition metals to which it gave over 4 eV, HSE06's gap was always wider than the measured one, mostly an edge of absorption, by 1.0 eV on average.", "Coordinates of k are in the reciprocal axes of the conventional cell.", "The remaining notes are on the crystal's structure and ground state.", "In a wide-gap oxide of Ti, V, Nb, Ta, Mo or W, the gap in r²SCAN is typically 0 to 15% below the measured edge of absorption, by our tests."], "values": {"refractive_index_at_long_wavelengths": 2.18, "electronic_permittivity": 4.73, "refractive_index_at_589_nm": 2.24, "refractive_index_at_589_nm_by_polarisation": {"at 19° from c": 2.14, "along b": 2.27, "at 14° from a": 2.31}, "birefringence_at_long_wavelengths": 0.155, "birefringence_at_589_nm": 0.173, "abbe_number": 25, "onset_of_direct_absorption_at_1_per_μm_eV": 4.51, "onset_above_band_gap_eV": 0.14, "onset_of_direct_absorption_at_10_per_μm_eV": 4.81, "direct_absorption_at_589_nm_per_μm": 0, "efficiency_of_an_ideal_solar_cell_0.5_μm_thick_by_direct_absorption_percent": 0.0}, "structure": {"cell": {"a": 11.455, "b": 7.881, "c": 7.444, "beta": 122.29}, "sites": [["Hf", "4e", 0, 0.0192, 0.25], ["Mo", "8f", 0.2179, 0.2781, 0.7577], ["O", "8f", 0.093, 0.1127, 0.5799], ["O", "8f", 0.1334, 0.4629, 0.6639], ["O", "8f", 0.1451, 0.2034, 0.2872], ["O", "8f", 0.1533, 0.1644, 0.9381]], "relaxed_in": "r²SCAN", "starting_structure": "a calculated one from the Materials Project"}, "ground_state": {"method": "r²SCAN", "program": "dft", "energy_above_hull_meV_per_atom": 0, "magnetic_order": "none"}, "notes_on_the_results": {"notes": ["Every transition is moved up by 1.06 eV, which makes the least direct gap 4.45 eV, as in HSE06. The band gap in HSE06 is 4.38 eV, and without phonons nothing is absorbed between the two.", "The transition across r²SCAN's least direct gap, at a point near k = (0.09, 0, 0.02), is weak: its Kane energy 2|p|²/m is 0.13 eV, as a mean over polarisations. That is summed over the 2 transitions within about 0.03 eV of the lowest. The first transition at that point whose mean Kane energy is 1 eV or more lies 0.99 eV higher.", "Some polarisation reaches 1 per μm at 4.49 eV, and at 4.60 eV all of them do, a spread of 0.11 eV.", "Up to 11 eV, the mean ε₂, smoothed, has peaks of 7.5 at 6.1 eV and 5.5 at 8.6 eV."]}, "run_times": {"this_property": ["HSE06 single point with band energies (22 atoms, 3×3×3 k-mesh, bands at 3 k-points): 86 s on 16 vCPUs (Intel Xeon).", "r²SCAN single point with independent-particle optics, 2 runs (22 atoms, 60 k-points): 21 s (1 k-point for the optics, 64 empty bands) and 7.8 min (93 empty bands) on 4 vCPUs (AMD EPYC).", "Together these used 56 vCPU-minutes."]}}